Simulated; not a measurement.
{"formula": "Na2CoGaO4", "space_group": "R-3m", "property": "electric field gradients and quadrupole couplings", "method": {"name": "r²SCAN+U (U = 2.3 eV on Co)", "program": "dft", "known_error": "In our tests on 74 crystals, none a known magnet or with a U, 83 quadrupole couplings lay typically 10% from the measured ones, but small ones can be far off, and in four salts with nearly degenerate d orbitals Fe's Mössbauer splittings were mostly 1.6 to 3 times too large."}, "notes": ["The gradients are for atoms at rest. Vzz is the tensor's principal value of largest size. A coupling is the size of eQVzz/h, for the isotope's tabulated quadrupole moment Q (Stone, IAEA, INDC(NDS)-0833, 2021). A site's number counts its element's sites in the structure's order.", "The remaining notes are on the crystal's structure and ground state.", "In a compound of low-spin Fe, Co or Ni without moments, the gap in r²SCAN+U can be too wide as well as too narrow."], "structure": {"cell": {"a": 2.93, "c": 31.448}, "sites": [["Na", "6c", 0, 0, 0.2518], ["Co", "3a", 0, 0, 0], ["Ga", "3b", 0, 0, 0.5], ["O", "6c", 0, 0, 0.1327], ["O", "6c", 0, 0, 0.3643]], "relaxed_in": "r²SCAN+U (U = 2.3 eV on Co)", "starting_structure": "a calculated one, made by putting other elements into a structure from the Materials Project or the Crystallography Open Database and relaxing it with the learned potential PET-OMat"}, "values": {"sites": {"Na": {"Vzz_1e21_V_per_m2": -1.41, "asymmetry": 0.0, "isotope": "23Na", "quadrupole_coupling_size_MHz": 3.55, "highest_NQR_line_MHz": 1.78}, "Co": {"Vzz_1e21_V_per_m2": -1.36, "asymmetry": 0.0, "isotope": "59Co", "quadrupole_coupling_size_MHz": 13.9, "highest_NQR_line_MHz": 2.97}, "Ga": {"Vzz_1e21_V_per_m2": 1.74, "asymmetry": 0.0, "Vzz_axis": "along c", "isotope": "69Ga", "quadrupole_coupling_size_MHz": 7.19, "highest_NQR_line_MHz": 3.6}, "O1": {"Vzz_1e21_V_per_m2": -1.87, "asymmetry": 0.0, "isotope": "17O", "quadrupole_coupling_size_MHz": 1.16, "highest_NQR_line_MHz": 0.347}, "O2": {"Vzz_1e21_V_per_m2": -3.74, "asymmetry": 0.0, "isotope": "17O", "quadrupole_coupling_size_MHz": 2.31, "highest_NQR_line_MHz": 0.694}}}, "ground_state": {"method": "r²SCAN+U", "program": "dft", "energy_above_hull_meV_per_atom": 14, "magnetic_order": "none"}, "notes_on_the_results": {"notes": ["By Löwdin's projections, Ga's p orbital along the axis of Vzz holds 0.47 electrons, and the two across it 0.44 each on average. These counts move charge from anions to cations, so they compare only between sites with like neighbours, and to about 0.03 electron. In our tests an imbalance of under 0.2 electron followed the gradient poorly."]}, "run_times": {"this_property": ["r²SCAN+U single point with electric field gradients (8 atoms, 675 k-points): 19 s on 4 vCPUs (Intel Xeon).", "r²SCAN+U single point (8 atoms, 675 k-points): 22 s on 4 vCPUs (Intel Xeon).", "Together these used 2.7 vCPU-minutes."]}}